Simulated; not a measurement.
{"formula": "HgSn2Br6", "space_group": "C2/m", "property": "spin–orbit splittings at the band edges", "method": {"name": "r²SCAN with spin–orbit coupling", "program": "dft", "known_error": "In our tests on 11 semiconductors with no atom heavier than tellurium, r²SCAN's split-off energies were typically 5% under the measured ones (in Carrier and Wei, arXiv:cond-mat/0403409), while its gaps are usually too narrow, and its spin splittings have had only one test against measurement (Sakano et al., arXiv:1205.3005)."}, "notes": ["The bands, and so the gap, were made self-consistent with spin–orbit coupling, with no atom moved.", "The crystal has an inversion, which with time reversal keeps every level twofold, so no band's spins are split.", "Coordinates of k are in the reciprocal axes of the conventional cell.", "The remaining notes are on the crystal's structure and ground state.", "The gap of a halide in r²SCAN+rVV10 is typically 25 to 35% too narrow, by our tests."], "caution": "The crystal's structure or ground state is in some doubt; see the notes after the results.", "structure": {"cell": {"a": 14.71, "b": 4.245, "c": 8.816, "beta": 87.23}, "sites": [["Hg", "2a", 0, 0, 0], ["Sn", "4i", 0.3794, 0, 0.6316], ["Br", "4i", -0.0352, 0, 0.3009], ["Br", "4i", 0.2471, 0, 0.324], ["Br", "4i", 0.369, 0, 0.9476]], "relaxed_in": "r²SCAN+rVV10", "starting_structure": "a calculated one from the Alexandria database"}, "values": {"r²SCAN_gap_without_the_coupling_eV": 2.06, "r²SCAN_gap_with_the_coupling_eV": 2.04, "valence_top_at": "zone-boundary point k = (1, 0, 0.5)", "conduction_bottom_at": "Γ", "valence_spin_splitting_meV": 0, "valence_spin_splitting_coefficient_α_eV_Å": 0, "conduction_spin_splitting_meV": 0, "conduction_spin_splitting_coefficient_α_eV_Å": 0}, "ground_state": {"method": "r²SCAN+rVV10", "program": "dft", "energy_above_hull_meV_per_atom": 15, "magnetic_order": "none"}, "notes_on_the_results": {"notes": ["Without the coupling, neither edge is a threefold level that lies clear of the other bands, so no split-off energy is given.", "The remaining notes are on the crystal's structure and ground state.", "The crystal's relaxation moved far from the starting structure."]}, "run_times": {"this_property": ["r²SCAN single point, 2 runs (9 atoms): 14 s (40 k-points) and 32 s (144 k-points) on 4 vCPUs (Intel Xeon).", "r²SCAN single point with band energies (9 atoms, 40 k-points, bands at 86 k-points): 8 s on 16 vCPUs (Intel Xeon).", "r²SCAN single point with band energies, 2 runs (9 atoms, 40 k-points): 15 s (bands at 15 k-points) and 17 s (bands at 11 k-points) on 4 vCPUs (Intel Xeon).", "r²SCAN+SOC single point with band energies (9 atoms, 40 k-points, with a search for the band edges over many further k-points): 17 s on 16 vCPUs (Intel Xeon).", "Together these used 12 vCPU-minutes."]}}